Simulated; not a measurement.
{"formula": "Ti4PtN2", "space_group": "Cmcm", "property": "Bader charges", "method": {"name": "r²SCAN, with Bader's analysis of the density", "program": "our DFT code", "known_error": "In our tests on over 100 crystals, our DFT code's and VASP's mean charges of an element differed by 0.01 e in the median, and by about 0.3 e at most, in perchlorates, where our DFT code's match a calculation with all the electrons."}, "notes": ["Sites are numbered by element in the order of the structure's list, and are given only where an element's atoms differ by 0.05 e or more.", "A Bader charge is not an oxidation state: in a salt it's usually smaller, and in an alloy it also counts how the atoms share the space.", "Our own script averages the atoms' charges, and gives any maximum of the density on a bond between two like atoms of a non-metal or metalloid to those atoms.", "Electrons between the atoms, as in an electride, count as an atom's unless the density has a maximum there.", "The values leave out spin–orbit coupling."], "values": {"mean_charges_e": {"Ti": 1.49, "Pt": -2.17, "N": -1.89}, "charges_of_unlike_sites_e": {"Ti1": 1.67, "Ti2": 1.2, "Ti3": 1.54}, "mean_basin_volumes_Å3": {"Ti": 9.6, "Pt": 25.0, "N": 12.0}}, "structure": {"cell": {"a": 3.072, "b": 10.404, "c": 10.959}, "sites": [["Ti", "4a", 0, 0, 0], ["Ti", "4c", 0, 0.4138, 0.25], ["Ti", "8f", 0, 0.2605, 0.6038], ["Pt", "4c", 0, 0.1082, 0.25], ["N", "8f", 0, 0.3663, 0.0591]], "relaxed_in": "r²SCAN", "starting_structure": "a calculated one from the Alexandria database"}, "ground_state": {"method": "r²SCAN", "program": "our DFT code", "energy_above_hull_meV_per_atom": 50, "magnetic_order": "none"}, "run_times": {"this_property": ["Our DFT code, r²SCAN single point with Bader charges (14 atoms, 576 k-points): 16 s on 16 vCPUs (AMD EPYC)."]}}